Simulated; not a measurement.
{"title": "GaCl₃(g) + H* → GaCl₂* + HCl(g), at a surface Ge atom next to Ge on H-covered Si(001)-2×1", "sort": "exchange with a surface group", "process": "epitaxy on Si from the vapour, or its doping, pretreatment or contamination", "equation": "GaCl₃(g) + H* → GaCl₂* + HCl(g)", "surface": "H-covered Si(001)-2×1: rows of dimers, eight to a cell. Each dangling bond bears H. The site is the two atoms of one dimer (Ge and Ge), which each bear H. The step takes place at the first of those two atoms. In the equation, * marks a group on the surface.", "molecules": ["gallium trichloride"], "series": [{"series": "exchange with a surface group, as the reaction changes (crystal: Si; face: (001)-2×1; cover of the other sites: H; at a surface Ge atom next to Ge)", "what_changes": "the reaction", "here": "GaCl₃(g) + H* → GaCl₂* + HCl(g)"}, {"series": "exchange with a surface group, as the site's atoms change (reaction: GaCl₃(g) + H* → GaCl₂* + HCl(g); crystal: Si; face: (001)-2×1; cover of the other sites: H)", "what_changes": "the site's atoms", "here": "at a surface Ge atom next to Ge"}], "method": {"slab": "The slab has 7 atomic layers, and was built at the bulk's r²SCAN+rVV10 lattice constants. Its lowest two layers are held, as is the underside's ending of H. The top's reconstruction and cover were chosen, and weren't tested against others. For this record DFT relaxed all but the 64 held atoms of the slab's 160 (Ge₂Si₁₁₀H₄₈), in a periodic cell of 15.37 by 15.37 Å at 90° (2.36 nm²) that is 25 Å high.", "dft": "Plane-wave PAW DFT in our DFT code, with a cutoff of 510 eV (around which the plane waves fade out), the single k-point (0.25, 0.25), Gaussian smearing of 0.02 eV and a dipole correction. Each gas is one molecule in a box, at the same cutoff. Structures were converged on r²SCAN+rVV10's own forces, to 0.03 eV/Å unless a doubt says otherwise, by our optimiser, in which a learned potential only chooses the next point. Each energy is then a single point with a search for lower electronic states, magnetic ones included. The values in HSE06-D3(BJ), rev-vdW-DF2, RPBE and ωB97M-V are such single points on r²SCAN+rVV10's structures, and not those methods' own minima or saddles. RPBE has no dispersion term, so can put a state that dispersion binds, as it does a large adsorbed molecule, far too high.", "search": "Paths were searched with the potential PET-MAD (PET-MAD-S 1.6, learned from r²SCAN without spin), with D3(BJ) added. From 1 choice of reacting atoms it relaxed 102 poses with the bonds half made, tried to climb from 8 of them to saddles, and drove the bonds from 10 other starts, and found 18 paths, repeats included. 3 of the lowest paths were then tried in DFT. The record gives one that runs downhill from the gas if there is one, and otherwise the lowest, preferring those without side reactions. Each saddle has a negative curvature in DFT, and was followed down on both sides. A lower path, or another reaction altogether, may exist. Any barrier between the gas and the path's start wasn't searched for in DFT.", "clusters": "A value “on a cluster” is the slab's in ωB97M-V, plus the named method's less ωB97M-V's on H10Cl3GaGe2Si2, which is cut from each structure around the reacting atoms, with H on its 8 cut bonds. A gas is its own cluster. Those runs are our DFT code's, all-electron and scalar-relativistic, with the functionals in x2c-TZVPPall with added diffuse functions, and with no counterpoise correction. CCSD(T) is on restricted Hartree–Fock orbitals, with a frozen core and frozen natural orbitals, in x2c-TZVPPall, and MP2 adds the step to x2c-QZVPPall with diffuse functions, without extrapolating. Whatever the cluster leaves out, such as most of a molecule's binding by dispersion, stays the hybrid's. As a test of the cut, the change from r²SCAN+rVV10 to ωB97M-V in the barrier differs by 0.01 eV between cluster and slab, or 1% of that value.", "zero_point_terms": "They are harmonic, from the vibrations of 10 atoms at and around the reacting bonds, with all the others held. Each is for r²SCAN+rVV10's own states, and needn't suit a method whose value is between others.", "warnings": "The optimiser's points go through the program's interface for dynamics, which can warn of a trajectory's energy whenever the search jumps to an unrelated structure. A real change of electronic state at a given structure shows against its single point, and is then listed as a doubt."}, "known_errors": ["This sort of step hasn't been checked against measurements. Where 17 of our saddles' energies from the gas were set against experiments, mostly for small molecules on silicon and metals, r²SCAN+rVV10 was off by 0.38 eV on average (70% of their mean size), and too low in 16. On the same structures the error was 0.30 eV (55%) in rev-vdW-DF2, 0.28 eV (51%) in RPBE.", "In 94 random steps of this kind, a second search with two to four times the tries found a path more than 0.1 eV lower, or one with no barrier, in 6, where barriers averaged 1.0 eV. Six slower ones hadn't ended, and neither search can find a mechanism that wasn't among its routes.", "On our structures, mostly of non-metals, VASP's single points repeated 133 of r²SCAN+rVV10's barriers to 0.008 eV on average (1% of their mean size), and 159 reaction energies to 0.012 eV (1%). A finer k-mesh moved such values by under 0.01 eV on average (under 1%), and by 0.17 eV at most.", "Energies are electronic ones, extrapolated to no smearing, with no zero-point, thermal or entropy terms and no spin–orbit coupling. They hold for this slab and coverage, and the slab's size wasn't varied for this case."], "reacting_bonds": {"site_and_mechanism": "the two bonds swap partners", "bonds_to_form": ["Ga161–Ge11", "Cl162–H159"], "bonds_to_break": ["Ge11–H159"], "bonds_free_to_break_or_stay": ["Ga161–Cl162"]}, "outcome": "One saddle was found on the path.", "values": [{"quantity": "barrier", "definition": "The energy of the saddle less that of the path's start.", "eV": {"r²SCAN+rVV10": 1.09, "CCSD(T) on a cluster": 1.29, "HSE06-D3(BJ)": 1.1, "rev-vdW-DF2": 1.01, "RPBE": 1.13, "ωB97M-V": 1.34}, "agreement": "The slab's 4 methods with dispersion span 0.33 eV, or 30% of r²SCAN+rVV10's value.", "zero_point_term_to_add_eV": {"r²SCAN+rVV10": -0.09}}, {"quantity": "saddle's energy from the gas", "definition": "The energy of the saddle less that of the reactants apart. It's negative where the saddle lies below the gas's level.", "eV": {"r²SCAN+rVV10": 0.37, "CCSD(T) on a cluster": 0.61, "HSE06-D3(BJ)": 0.26, "rev-vdW-DF2": 0.36, "RPBE": 1.21, "ωB97M-V": 0.64}, "agreement": "The slab's 4 methods with dispersion agree on the sign, and span 0.38 eV, or 103% of r²SCAN+rVV10's value. RPBE, without dispersion, has the same sign as r²SCAN+rVV10.", "zero_point_term_to_add_eV": {"r²SCAN+rVV10": -0.08}}, {"quantity": "reverse barrier", "definition": "The energy of the saddle less that of the path's end.", "eV": {"r²SCAN+rVV10": 0.72, "CCSD(T) on a cluster": 0.96, "HSE06-D3(BJ)": 0.82, "rev-vdW-DF2": 0.75, "RPBE": 0.78, "ωB97M-V": 0.99}, "agreement": "The slab's 4 methods with dispersion span 0.27 eV, or 38% of r²SCAN+rVV10's value.", "zero_point_term_to_add_eV": {"r²SCAN+rVV10": -0.1}}, {"quantity": "largest rise", "definition": "Each method's own largest rise from one state to a later one, between the reactants and the products, among the states that it calculated. In r²SCAN+rVV10 it's from the path's start to the saddle.", "eV": {"r²SCAN+rVV10": 1.09, "CCSD(T) on a cluster": 1.29, "HSE06-D3(BJ)": 1.1, "rev-vdW-DF2": 1.01, "RPBE": 1.21, "ωB97M-V": 1.34}, "agreement": "The slab's 4 methods with dispersion span 0.33 eV, or 30% of r²SCAN+rVV10's value.", "zero_point_term_to_add_eV": {"r²SCAN+rVV10": -0.09}}, {"quantity": "adsorption energy", "definition": "The energy of the path's start less that of the reactants apart. It's negative where the gas binds, before it reacts. Only places near the reacting sites were searched.", "eV": {"r²SCAN+rVV10": -0.72, "CCSD(T) on a cluster": -0.68, "HSE06-D3(BJ)": -0.84, "rev-vdW-DF2": -0.65, "RPBE": 0.08, "ωB97M-V": -0.69}, "agreement": "The slab's 4 methods with dispersion agree on the sign, and span 0.19 eV, or 26% of r²SCAN+rVV10's value. RPBE, without dispersion, has the opposite sign to r²SCAN+rVV10.", "zero_point_term_to_add_eV": {"r²SCAN+rVV10": 0.01}}, {"quantity": "reaction energy", "definition": "The energy of the products apart less that of the reactants apart. It's negative where the step releases energy. The surface after was relaxed from this path's end, and may not be in its lowest form.", "eV": {"r²SCAN+rVV10": 0.04, "CCSD(T) on a cluster": -0.02, "HSE06-D3(BJ)": -0.17, "rev-vdW-DF2": -0.07, "RPBE": 0.26, "ωB97M-V": 0.01}, "agreement": "The slab's 4 methods with dispersion disagree on the sign, and span 0.21 eV. RPBE, without dispersion, has the same sign as r²SCAN+rVV10.", "zero_point_term_to_add_eV": {"r²SCAN+rVV10": -0.04}}, {"quantity": "reaction energy before anything leaves", "definition": "The energy of the path's end less that of the reactants apart.", "eV": {"r²SCAN+rVV10": -0.35, "CCSD(T) on a cluster": -0.35, "HSE06-D3(BJ)": -0.56, "rev-vdW-DF2": -0.38, "RPBE": 0.43, "ωB97M-V": -0.34}, "agreement": "The slab's 4 methods with dispersion agree on the sign, and span 0.22 eV, or 63% of r²SCAN+rVV10's value. RPBE, without dispersion, has the opposite sign to r²SCAN+rVV10.", "zero_point_term_to_add_eV": {"r²SCAN+rVV10": 0.02}}, {"quantity": "desorption energy of what leaves", "definition": "The energy of the products apart less that of the path's end. It includes the surface's relaxation afterwards, and no barrier to it was searched for.", "eV": {"r²SCAN+rVV10": 0.39, "CCSD(T) on a cluster": 0.33, "HSE06-D3(BJ)": 0.39, "rev-vdW-DF2": 0.31, "RPBE": -0.17, "ωB97M-V": 0.36}, "agreement": "The slab's 4 methods with dispersion agree on the sign, and span 0.08 eV, or 21% of r²SCAN+rVV10's value. RPBE, without dispersion, has the opposite sign to r²SCAN+rVV10.", "zero_point_term_to_add_eV": {"r²SCAN+rVV10": -0.05}}], "rate_constants": {"about": "log₁₀ of rates in s⁻¹ over one saddle at one site, by harmonic transition-state theory. Each takes its method's energies, and r²SCAN+rVV10's quantum vibrations of the atoms that the zero-point terms cover, with those under 50 cm⁻¹ raised to that. The spread is that of the methods with dispersion. It isn't the whole error, since tunnelling, other paths, anharmonic motion and the other atoms' entropy are left out. None is given where a barrier is too low for the theory, or from a molecule that the method binds by under 3kT. They haven't been checked against measurements, and aren't rates of growth or etching.", "tables": [{"of": "From the gas over the saddle. It's for a free site and an ideal gas at 1 Torr, and holds while adsorbed molecules mostly desorb again. None is given where they would mostly fill the site.", "rates": [{"celsius": 400, "log10_per_second": {"r²SCAN+rVV10": -0.8, "CCSD(T) on a cluster": -2.5, "HSE06-D3(BJ)": 0.1, "rev-vdW-DF2": -0.7, "RPBE": -7.1, "ωB97M-V": -2.8}, "spread_in_decades": 2.9}, {"celsius": 600, "log10_per_second": {"r²SCAN+rVV10": 0.0, "CCSD(T) on a cluster": -1.4, "HSE06-D3(BJ)": 0.7, "rev-vdW-DF2": 0.0, "RPBE": -4.8, "ωB97M-V": -1.6}, "spread_in_decades": 2.3}, {"celsius": 800, "log10_per_second": {"r²SCAN+rVV10": 0.5, "CCSD(T) on a cluster": -0.6, "HSE06-D3(BJ)": 1.1, "rev-vdW-DF2": 0.6, "RPBE": -3.4, "ωB97M-V": -0.7}, "spread_in_decades": 1.8}, {"celsius": 1000, "log10_per_second": {"r²SCAN+rVV10": 0.9, "CCSD(T) on a cluster": 0.0, "HSE06-D3(BJ)": 1.4, "rev-vdW-DF2": 1.0, "RPBE": -2.4, "ωB97M-V": -0.2}, "spread_in_decades": 1.6}]}, {"of": "From the path's start over the saddle. The molecule can desorb instead, so this doesn't rank gases by how readily they react.", "rates": [{"celsius": 400, "log10_per_second": {"r²SCAN+rVV10": 5.4, "CCSD(T) on a cluster": 3.8, "HSE06-D3(BJ)": 5.3, "rev-vdW-DF2": 5.9, "RPBE": null, "ωB97M-V": 3.5}, "spread_in_decades": 2.4}, {"celsius": 600, "log10_per_second": {"r²SCAN+rVV10": 7.2, "CCSD(T) on a cluster": 6.0, "HSE06-D3(BJ)": 7.1, "rev-vdW-DF2": 7.6, "RPBE": null, "ωB97M-V": 5.7}, "spread_in_decades": 1.9}, {"celsius": 800, "log10_per_second": {"r²SCAN+rVV10": 8.3, "CCSD(T) on a cluster": 7.3, "HSE06-D3(BJ)": 8.3, "rev-vdW-DF2": 8.6, "RPBE": null, "ωB97M-V": 7.1}, "spread_in_decades": 1.5}, {"celsius": 1000, "log10_per_second": {"r²SCAN+rVV10": 9.1, "CCSD(T) on a cluster": 8.3, "HSE06-D3(BJ)": 9.0, "rev-vdW-DF2": 9.4, "RPBE": null, "ωB97M-V": 8.1}, "spread_in_decades": 1.3}]}, {"of": "Backwards from the path's end over the saddle. The molecule can desorb instead, so this doesn't rank gases by how readily they react.", "rates": [{"celsius": 400, "log10_per_second": {"r²SCAN+rVV10": 7.9, "CCSD(T) on a cluster": 6.1, "HSE06-D3(BJ)": 7.2, "rev-vdW-DF2": 7.7, "RPBE": null, "ωB97M-V": 5.9}, "spread_in_decades": 2.0}, {"celsius": 600, "log10_per_second": {"r²SCAN+rVV10": 9.0, "CCSD(T) on a cluster": 7.6, "HSE06-D3(BJ)": 8.4, "rev-vdW-DF2": 8.9, "RPBE": null, "ωB97M-V": 7.5}, "spread_in_decades": 1.5}, {"celsius": 800, "log10_per_second": {"r²SCAN+rVV10": 9.7, "CCSD(T) on a cluster": null, "HSE06-D3(BJ)": 9.3, "rev-vdW-DF2": null, "RPBE": null, "ωB97M-V": 8.5}}, {"celsius": 1000, "log10_per_second": {"r²SCAN+rVV10": 10.2, "CCSD(T) on a cluster": null, "HSE06-D3(BJ)": 9.8, "rev-vdW-DF2": null, "RPBE": null, "ωB97M-V": null}}]}]}, "states": {"about": "All of these are r²SCAN+rVV10's, unless a key names another method. An atom's number is its place in the cell, and a bonded neighbour is any atom within about 1.3 times the sum of the covalent radii, which at a saddle can be a mere contact. Energies count from the surface before the step, with any arriving gas far away. An imaginary wavenumber is from DFT's curvature along a direction that the optimiser's model gave, so its size is a lower limit. Stiff vibrations are the harmonic ones above 1300 cm⁻¹, of the atoms around the reacting bonds alone. Bader's charges are left out where their basins were doubtful, and on a slab with covalent bonds between like atoms, where their signs can mislead. Löwdin's are on another scale, and are too positive by the electrons that their orbitals miss, as their mean shows. A slab's gap and edges are those of the whole thin slab at its k-points, surface states and underside included, so they aren't the material's own. Those points omit Γ, so they can overstate even the slab's gap, and serve only to compare states. Where a molecule has no bound empty level, its LUMO is a state of its box. The dipole is the whole cell's, and is positive where its positive end is on top.", "in_order": [{"state": "the surface before the step", "is": "a minimum", "lengths_Å": {"Ge11–H159": 1.54}, "stiff_vibrations_per_cm": [2061, 2067], "bonded_neighbours_Å": {"Ge11": "H159 1.54, Si23 2.39, Si27 2.39, Ge12 2.49", "H159": "Ge11 1.54"}, "loewdin_charges_e": {"Ge11": 0.05, "H159": -0.01, "mean of all atoms": 0.04}, "gap_eV": {"r²SCAN+rVV10": 1.99, "HSE06-D3(BJ)": 2.44}, "band_edges_from_the_vacuum_eV": {"r²SCAN+rVV10": {"highest_filled": -5.37, "lowest_empty": -3.38}, "HSE06-D3(BJ)": {"highest_filled": -5.62, "lowest_empty": -3.17}}, "dipole_e_Å": 0.21}, {"state": "the arriving gas", "is": "a molecule of GaCl₃", "lengths_Å": {"Ga161–Cl162": 2.1}, "bonded_neighbours_Å": {"Ga161": "Cl162 2.10, Cl163 2.10, Cl164 2.10", "Cl162": "Ga161 2.10"}, "loewdin_charges_e": {"Ga161": 0.85, "Cl162": -0.21, "mean of all atoms": 0.05}, "homo_lumo_gap_eV": {"r²SCAN+rVV10": 5.66, "HSE06-D3(BJ)": 6.6}}, {"state": "the path's start", "is": "a minimum", "energy_eV": -0.72, "lengths_Å": {"Ga161–Ge11": 3.23, "Cl162–H159": 2.95, "Ge11–H159": 1.62, "Ga161–Cl162": 2.13}, "stiff_vibrations_per_cm": [1793, 2094], "bonded_neighbours_Å": {"Ge11": "H159 1.62, Si27 2.38, Si23 2.39, Ge12 2.48", "H159": "Ge11 1.62, Ga161 1.79", "Ga161": "H159 1.79, Cl162 2.13, Cl164 2.14, Cl163 2.15", "Cl162": "Ga161 2.13"}, "loewdin_charges_e": {"Ge11": 0.15, "H159": -0.09, "Ga161": 0.74, "Cl162": -0.25, "mean of all atoms": 0.04}, "gap_eV": {"r²SCAN+rVV10": 1.98, "HSE06-D3(BJ)": 2.44}, "dipole_e_Å": -0.39, "other_bonds_since_the_reactants": "H159–Ga161 formed"}, {"state": "the saddle", "is": "a saddle", "energy_eV": 0.37, "lengths_Å": {"Ga161–Ge11": 2.54, "Cl162–H159": 1.62, "Ge11–H159": 1.92, "Ga161–Cl162": 2.39}, "angles_deg": {"H159–Ge11–Ga161": 48, "Cl162–Ga161–Ge11": 91, "Ge11–H159–Cl162": 168, "Ga161–Cl162–H159": 52}, "imaginary_wavenumber_per_cm": 777, "stiff_vibrations_per_cm": [2084], "bonded_neighbours_Å": {"Ge11": "H159 1.92, Si23 2.41, Si27 2.41, Ge12 2.49, Ga161 2.54", "H159": "Cl162 1.62, Ga161 1.89, Ge11 1.92", "Ga161": "H159 1.89, Cl164 2.13, Cl163 2.14, Cl162 2.39, Ge11 2.54", "Cl162": "H159 1.62, Ga161 2.39"}, "loewdin_charges_e": {"Ge11": -0.13, "H159": 0.17, "Ga161": 0.63, "Cl162": -0.2, "mean of all atoms": 0.04}, "gap_eV": {"r²SCAN+rVV10": 1.99, "HSE06-D3(BJ)": 2.44}, "dipole_e_Å": -0.23}, {"state": "the path's end", "is": "a minimum", "energy_eV": -0.35, "lengths_Å": {"Ga161–Ge11": 2.4, "Cl162–H159": 1.31, "Ge11–H159": 3.75, "Ga161–Cl162": 2.66}, "stiff_vibrations_per_cm": [2074, 2485], "bonded_neighbours_Å": {"Ge11": "Si23 2.39, Si27 2.40, Ga161 2.40, Ge12 2.49", "H159": "Cl162 1.31", "Ga161": "Cl164 2.15, Cl163 2.16, Cl162 2.66, Ge11 2.40", "Cl162": "H159 1.31, Ga161 2.66"}, "loewdin_charges_e": {"Ge11": -0.12, "H159": 0.26, "Ga161": 0.54, "Cl162": -0.04, "mean of all atoms": 0.04}, "gap_eV": {"r²SCAN+rVV10": 1.99, "HSE06-D3(BJ)": 2.44}, "dipole_e_Å": -0.29}, {"state": "the surface after the step", "is": "a minimum", "lengths_Å": {"Ga161–Ge11": 2.39}, "stiff_vibrations_per_cm": [2068], "bonded_neighbours_Å": {"Ge11": "Si23 2.39, Si27 2.40, Ga161 2.39, Ge12 2.50", "Ga161": "Cl164 2.14, Cl163 2.15, Ge11 2.39"}, "loewdin_charges_e": {"Ge11": -0.12, "Ga161": 0.59, "mean of all atoms": 0.04}, "gap_eV": {"r²SCAN+rVV10": 1.99, "HSE06-D3(BJ)": 2.45}, "band_edges_from_the_vacuum_eV": {"r²SCAN+rVV10": {"highest_filled": -5.7, "lowest_empty": -3.71}, "HSE06-D3(BJ)": {"highest_filled": -5.95, "lowest_empty": -3.51}}, "dipole_e_Å": -0.22}, {"state": "the leaving gas", "is": "a molecule of HCl", "lengths_Å": {"Cl162–H159": 1.28}, "stiff_vibrations_per_cm": [2972], "bonded_neighbours_Å": {"H159": "Cl162 1.28", "Cl162": "H159 1.28"}, "loewdin_charges_e": {"H159": 0.28, "Cl162": -0.19, "mean of all atoms": 0.05}, "homo_lumo_gap_eV": {"r²SCAN+rVV10": 7.77, "HSE06-D3(BJ)": 8.29}}]}, "structures": {"about": "Positions in Å of the reacting groups and the atoms that hold them, with the vacuum along +z. The slab is periodic in its plane, so two bonded atoms may be printed a cell apart. The minima and saddles are r²SCAN+rVV10's.", "the path's start": "Ge11 8.43 7.70 14.89; Ge12 10.92 7.69 15.03; Si23 7.78 5.69 13.79; Si27 7.78 9.68 13.73; H159 7.84 7.85 16.39; Ga161 7.45 6.92 17.86; Cl162 7.01 8.58 19.12; Cl163 5.78 5.74 17.20; Cl164 9.28 5.86 18.19", "the saddle": "Ge11 8.40 7.68 15.00; Ge12 10.89 7.69 15.03; Si23 7.79 5.72 13.75; Si27 7.78 9.65 13.76; H159 7.61 8.59 16.49; Ga161 7.56 6.86 17.25; Cl162 6.99 9.08 17.91; Cl163 5.73 5.76 17.18; Cl164 9.15 6.11 18.47", "the path's end": "Ge11 8.38 7.67 15.02; Ge12 10.87 7.68 15.03; Si23 7.80 5.73 13.76; Si27 7.79 9.62 13.76; H159 6.76 10.52 16.84; Ga161 7.48 7.57 17.25; Cl162 5.83 9.66 17.18; Cl163 5.93 6.13 17.68; Cl164 8.60 8.24 18.96"}, "run_times": ["relaxations with the learned potential PET-MAD and D3(BJ) (160 atoms): 35 s on 8 vCPUs (AMD EPYC).", "search for the step's paths with the learned potential PET-MAD and D3(BJ) (164 atoms): 1,070 s on 16 vCPUs (AMD EPYC).", "r²SCAN+rVV10 relaxation in our DFT code, with the learned potential PET-MAD choosing the steps, 3 runs (160 to 164 atoms): 67 to 146 s each on 16 vCPUs (AMD EPYC, Intel Xeon, Intel Xeon 6975P-C).", "r²SCAN+rVV10 single point in our DFT code, with a search for lower electronic states, 6 runs (160 to 164 atoms): 87 to 252 s each on 16 vCPUs (AMD EPYC, AMD EPYC 9755, Intel Xeon).", "r²SCAN+rVV10 relaxation of a molecule in our DFT code, with the learned potential PET-MAD choosing the steps, 2 runs (2 to 4 atoms): 15 to 23 s each on 8 vCPUs (AMD EPYC, AMD EPYC 9755).", "r²SCAN+rVV10 single point of a molecule in our DFT code, with a search for lower electronic states, 2 runs (2 to 4 atoms): 17 to 25 s each on 8 vCPUs (AMD EPYC, AMD EPYC 9755).", "r²SCAN+rVV10 search for saddles and their ends in our DFT code, with the learned potential PET-MAD choosing the steps (164 atoms): 2,201 s on 16 vCPUs (Intel Xeon).", "rev-vdW-DF2 single point of a molecule in our DFT code, with a search for lower electronic states, 2 runs (2 to 4 atoms): 13 to 16 s each on 8 vCPUs (AMD EPYC, AMD EPYC 9755).", "RPBE single point of a molecule in our DFT code, with a search for lower electronic states, 2 runs (2 to 4 atoms): 8 to 14 s each on 8 vCPUs (AMD EPYC, AMD EPYC 9755).", "HSE06-D3(BJ) single point of a molecule in our DFT code, with a search for lower electronic states, 2 runs (2 to 4 atoms): 15 to 21 s each on 8 vCPUs (AMD EPYC, AMD EPYC 9755).", "ωB97M-V single point of a molecule in our DFT code, with a search for lower electronic states, 2 runs (2 to 4 atoms): 29 to 82 s each on 8 vCPUs (AMD EPYC, AMD EPYC 9755).", "rev-vdW-DF2 single point in our DFT code, with a search for lower electronic states (160 atoms): 69 s on 16 vCPUs (AMD EPYC).", "RPBE single point in our DFT code, with a search for lower electronic states (160 atoms): 40 s on 16 vCPUs (AMD EPYC).", "HSE06-D3(BJ) single point in our DFT code, with a search for lower electronic states (160 atoms): 26 s on one H200.", "ωB97M-V single point in our DFT code, with a search for lower electronic states (160 atoms): 59 s on one H200.", "rev-vdW-DF2 single points on 4 structures in our DFT code, with a search for lower electronic states (164 atoms): 751 s on 16 vCPUs (AMD EPYC 9755).", "RPBE single points on 4 structures in our DFT code, with a search for lower electronic states (164 atoms): 312 s on 16 vCPUs (Intel Xeon).", "HSE06-D3(BJ) single points on 4 structures in our DFT code, with a search for lower electronic states (164 atoms): 5,419 s on 16 vCPUs (Intel Xeon).", "a run of our DFT code that needed more memory (162 atoms): 1,947 s on 16 vCPUs (AMD EPYC 9755).", "ωB97M-V single points on 4 structures in our DFT code, with a search for lower electronic states (164 atoms): 12,571 s on 32 vCPUs (Intel Xeon).", "r²SCAN+rVV10 force constants by finite differences in our DFT code, 5 runs (160 to 164 atoms): 331 to 2,091 s each on 16 vCPUs (AMD EPYC, AMD EPYC 9755, Intel Xeon).", "r²SCAN+rVV10 force constants by finite differences in our DFT code, 2 runs (2 to 4 atoms): 45 to 50 s each on 8 vCPUs (AMD EPYC, AMD EPYC 9755).", "single points of a molecule or a capped cluster in HSE06-D3(BJ), ωB97M-V, r²SCAN+rVV10, in a triple-zeta basis, in our DFT code, 7 runs (2 to 18 atoms): 7 to 102 s each on 8 vCPUs (AMD EPYC, Intel Xeon).", "CCSD(T) of a molecule or a capped cluster in a triple-zeta basis, with MP2 in a quadruple-zeta one, in our DFT code (14 atoms): 30 s on 16 vCPUs (AMD EPYC).", "CCSD(T) of a molecule or a capped cluster in a triple-zeta basis, with MP2 in a quadruple-zeta one, in our DFT code, 2 runs (2 to 4 atoms): 3 to 20 s each on 8 vCPUs (AMD EPYC).", "CCSD(T) of a molecule or a capped cluster in a triple-zeta basis, with MP2 in a quadruple-zeta one, in our DFT code, 4 runs (16 to 18 atoms): 78 to 108 s each on 32 vCPUs (AMD EPYC 9755, Intel Xeon)."]}